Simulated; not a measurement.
{"material": "amorphous SiO₂/largely crystalline HfO₂ with an oxide layer of 75% Zr and 25% Y", "family": "dipole layers between amorphous silica and largely crystalline hafnia", "design": {"dopant": "Y", "codopant": "Zr", "share": 75}, "added_cations_1e14_per_cm2": {"Y": 1.81, "Zr": 5.44}, "method": "Learned potentials made this structure. NEP89 quenched the two films, and PET-MAD relaxed them, and then, with every mass set to 25 u, melted the middle of the stack at 5000 K, held it at 3200 K for 4.5 ps, cooled it to 1400 K in 9 ps and then to 100 K, and relaxed it. r²SCAN at 500 eV (PAW, Γ point, dipole correction) then relaxed it for up to 12 steps, towards 0.12 eV/Å. Atoms tagged 0 stayed where the potentials put them, and those tagged 2 moved as one body. The undoped stacks' and crystalline oxides' values were calculated beforehand in the DFT code, with the same PAW files. A threshold shift is the vacuum step of a blank, which is the same stack with a layer of HfO₂, less this stack's.", "check_against_measurements": "This method missed its check: for six elements, differences between mean shifts were 0.32 V off, where 0.25 was allowed and predicting no change gives 0.44. That supports a large change's direction, and not its size. The other quantities are unchecked. Measured with Y alone, in other stacks: −0.14 V for 0.1 nm of its oxide, and −0.22 V for 0.7 nm (Zheng et al., IEEE Transactions on Electron Devices, 2022). No measured shift was compared for Zr.", "limits": "There is no silicon channel, gate metal or fixed charge, and the layer was put at the interface by hand. The potentials have no explicit long-range electrostatics. PET-MAD's energies favour large dipoles more than r²SCAN's do, so it probably exaggerates differences between layers. The slab's free faces can set its gap. The melt's height is fixed by an assumed volume for each oxide, which the added thickness mostly repeats.", "note": "This is one small glass. Its step scatters from glass to glass by 0.6 to 1.2 V, depending on the layer, so only the mean of many is a prediction. A state's shares are as the DFT code divides it among the atoms, and another division would give other shares.", "zero_of_the_shifts": "The blank only adds HfO₂ to HfO₂, which should shift nothing, yet its vacuum step lies 0.26 ± 0.05 V from that of the stack with no layer, for an unknown cause. So the zero of these shifts is unsure by about that much, and those from the blank were mostly more negative than the measured ones. This layer's mean shift is negative from the blank and positive from the stack with no layer, so the calculation doesn't show which way it moves a threshold.", "threshold_shift_of_all_cells_V": {"mean": -0.12, "standard_error": 0.061, "cells": 127, "mean_from_the_stack_with_no_layer": 0.141}, "r2SCAN": {"vacuum_step_hafnia_less_silica_eV": -0.603, "slab_gap_eV": 3.988, "highest_filled_state_shares": {"Si": 0.0, "O": 0.95, "Hf": 0.04, "Zr": 0.01, "Y": 0.0}, "lowest_empty_state_shares": {"Si": 0.07, "O": 0.42, "Hf": 0.01, "Zr": 0.48, "Y": 0.02}, "threshold_shift_V": -1.09, "largest_force_left_eV_per_angstrom": 0.063, "dopants": {"Y": {"effective_coordination_number": 3.6, "oxygen_bond_angstrom": 2.183, "share_of_its_oxygens_on_Si": 0.57, "share_of_its_oxygens_on_Hf": 0.43}, "Zr": {"effective_coordination_number": 5.24, "oxygen_bond_angstrom": 2.077, "share_of_its_oxygens_on_Si": 0.48, "share_of_its_oxygens_on_Hf": 0.55}}, "Si_O_Si_bridges": 39, "oxygens_on_one_Si": 18, "O_O_bonds": 0}, "structure_from_the_learned_potentials": {"cell_angstrom": [10.5, 10.5, 29.0], "elements": "Si O O O O O Si O O O O O Si Si O Si O O O Si O O O Si O Si Si Si O O Si Si O Si Si Si O O O Si Si O Si O O Si O O O O O Si O Si O O O O Si O Si O Si O O O O O O O O O O O O O O O Hf Hf O O O O O Hf Hf Hf Hf O O O O O O O Hf O Hf Hf O Hf O Hf Hf O O O O O Hf O O O O O O Hf O O O Hf O O Hf Hf O Hf O O Hf O Hf Hf O Hf O O O O O O Hf Hf O O Zr O O Zr O O O Zr O O O O Y Zr O O Y Zr O O Zr", "tags": "11011111001111111000010010000111011000100000100000101010101000101110011111122212122121211121221121222221222111211212211212111112221221221112221111111111111111111111111", "positions_angstrom": [[2.957, 0.61, 10.854], [2.003, 5.438, 13.172], [5.498, 1.942, 7.67], [5.51, 8.033, 11.73], [9.185, 9.937, 11.824], [2.85, 5.732, 10.463], [1.986, 6.144, 9.196], [6.401, 7.122, 18.177], [8.62, 5.064, 6.57], [3.021, 6.167, 7.877], [3.091, 9.782, 15.793], [8.332, 1.973, 11.72], [5.615, 9.312, 10.77], [7.933, 0.445, 12.164], [3.655, 7.888, 13.838], [9.709, 2.748, 11.343], [4.781, 5.82, 12.943], [2.45, 4.68, 5.668], [6.457, 4.384, 7.899], [3.416, 8.642, 6.131], [3.221, 0.674, 7.31], [8.389, 5.779, 9.045], [1.993, 8.897, 6.927], [6.089, 3.212, 6.848], [7.989, 1.287, 16.246], [8.752, 9.887, 7.192], [2.376, 6.126, 6.362], [6.188, 8.374, 7.682], [5.011, 3.895, 5.844], [3.595, 1.689, 9.767], [0.719, 6.377, 13.539], [4.269, 0.173, 16.48], [9.232, 0.253, 5.893], [9.692, 5.616, 10.004], [6.853, 1.179, 15.1], [0.744, 7.982, 7.454], [3.233, 3.182, 7.663], [9.786, 8.64, 7.365], [1.232, 7.679, 9.025], [7.53, 5.58, 7.686], [8.826, 3.444, 6.472], [0.48, 1.343, 7.51], [0.002, 1.269, 5.951], [3.533, 9.895, 5.101], [0.59, 5.262, 9.179], [3.462, 3.5, 6.064], [7.404, 2.807, 6.0], [4.726, 8.61, 7.065], [8.807, 0.345, 8.512], [3.287, 2.171, 5.157], [3.879, 4.09, 14.759], [3.953, 1.818, 8.212], [2.738, 1.721, 12.144], [2.821, 0.724, 5.704], [3.677, 1.649, 16.764], [9.991, 2.781, 5.544], [7.472, 0.539, 13.722], [9.069, 2.975, 8.014], [5.104, 7.406, 13.161], [6.768, 6.92, 7.264], [9.789, 1.638, 8.571], [0.836, 6.633, 6.524], [1.408, 1.55, 13.226], [7.237, 9.408, 7.018], [4.173, 10.047, 10.98], [10.32, 1.967, 10.042], [1.945, 5.315, 16.444], [3.229, 7.18, 5.45], [1.272, 0.677, 5.19], [9.487, 4.319, 11.004], [6.71, 10.402, 11.248], [6.001, 8.752, 9.275], [9.032, 5.348, 20.252], [7.262, 5.165, 16.5], [1.674, 0.15, 18.173], [10.106, 5.333, 23.85], [2.049, 5.339, 23.889], [7.617, 3.591, 22.081], [0.159, 0.331, 19.779], [0.901, 0.084, 23.47], [1.273, 7.125, 14.944], [10.144, 3.583, 21.892], [2.05, 8.833, 23.889], [9.293, 10.07, 18.258], [4.851, 5.345, 23.831], [9.704, 8.736, 16.705], [3.482, 8.838, 22.354], [0.087, 3.448, 19.63], [2.624, 5.157, 18.318], [6.125, 8.733, 20.168], [4.852, 1.844, 23.832], [9.361, 4.139, 17.94], [10.143, 7.085, 21.893], [4.892, 7.09, 21.872], [1.524, 1.93, 14.793], [6.828, 0.37, 18.904], [8.734, 5.341, 22.377], [8.906, 7.066, 18.281], [8.734, 1.841, 22.377], [0.902, 7.086, 23.471], [7.619, 7.093, 22.081], [6.142, 0.093, 23.464], [4.851, 8.842, 23.828], [5.02, 7.035, 19.736], [0.903, 3.585, 23.472], [2.363, 0.085, 22.071], [4.891, 3.588, 21.876], [8.91, 8.661, 20.325], [4.975, 6.15, 15.902], [1.754, 3.32, 18.169], [6.144, 3.592, 23.464], [6.323, 7.677, 14.178], [3.745, 5.226, 20.182], [7.291, 5.343, 23.894], [3.656, 8.883, 20.195], [2.366, 3.588, 22.074], [10.106, 8.841, 23.849], [6.902, 7.176, 15.996], [4.378, 9.89, 17.933], [2.053, 1.834, 23.889], [9.023, 1.854, 20.175], [6.144, 7.093, 23.461], [1.015, 5.435, 19.534], [0.815, 7.815, 12.712], [7.747, 5.288, 18.621], [5.402, 4.104, 16.065], [10.04, 5.425, 13.963], [3.483, 1.838, 22.357], [7.294, 1.844, 23.899], [7.616, 0.094, 22.082], [5.161, 3.661, 19.754], [7.291, 8.844, 23.895], [3.482, 5.34, 22.357], [5.057, 10.486, 19.791], [2.363, 7.088, 22.07], [8.734, 8.844, 22.375], [1.02, 8.868, 20.004], [6.256, 2.674, 14.972], [6.268, 5.388, 20.037], [4.89, 0.091, 21.876], [10.111, 1.835, 23.845], [10.142, 0.081, 21.89], [10.307, 7.141, 19.775], [7.588, 8.878, 18.812], [0.746, 7.75, 17.732], [1.229, 10.434, 13.05], [1.831, 9.075, 14.407], [10.313, 1.828, 18.057], [4.435, 4.155, 17.886], [3.224, 5.96, 14.94], [9.836, 7.06, 10.738], [3.509, 7.046, 18.298], [1.644, 10.238, 10.484], [0.195, 8.887, 11.148], [1.158, 1.907, 20.341], [7.58, 8.941, 16.748], [6.864, 3.269, 18.634], [4.308, 1.843, 20.085], [3.465, 4.45, 12.038], [1.638, 1.752, 16.905], [8.958, 7.191, 15.628], [5.619, 0.204, 15.606], [10.123, 5.467, 16.151], [8.254, 1.746, 18.152], [0.289, 2.512, 12.534], [0.343, 9.753, 15.532], [2.406, 8.808, 18.498]]}, "structure_after_r2SCAN": {"cell_angstrom": [10.5, 10.5, 29.0], "elements": "Si O O O O O Si O O O O O Si Si O Si O O O Si O O O Si O Si Si Si O O Si Si O Si Si Si O O O Si Si O Si O O Si O O O O O Si O Si O O O O Si O Si O Si O O O O O O O O O O O O O O O Hf Hf O O O O O Hf Hf Hf Hf O O O O O O O Hf O Hf Hf O Hf O Hf Hf O O O O O Hf O O O O O O Hf O O O Hf O O Hf Hf O Hf O O Hf O Hf Hf O Hf O O O O O O Hf Hf O O Zr O O Zr O O O Zr O O O O Y Zr O O Y Zr O O Zr", "tags": "11011111001111111000010010000111011000100000100000101010101000101110011111122212122121211121221121222221222111211212211212111112221221221112221111111111111111111111111", "positions_angstrom": [[3.017, 0.46, 10.758], [2.381, 5.11, 13.016], [5.498, 1.942, 7.67], [5.72, 7.983, 11.727], [9.326, 9.81, 11.475], [2.885, 5.571, 10.384], [1.983, 6.056, 9.181], [6.794, 6.513, 17.938], [8.62, 5.064, 6.57], [3.021, 6.167, 7.877], [3.39, 9.541, 15.48], [8.389, 1.841, 11.642], [5.694, 9.232, 10.744], [8.09, 0.26, 11.956], [3.999, 7.466, 13.788], [9.778, 2.629, 11.341], [5.15, 5.542, 12.582], [2.45, 4.68, 5.668], [6.457, 4.384, 7.899], [3.416, 8.642, 6.131], [3.221, 0.674, 7.31], [8.387, 5.717, 9.058], [1.993, 8.897, 6.927], [6.089, 3.212, 6.848], [8.38, 0.767, 16.022], [8.752, 9.887, 7.192], [2.376, 6.126, 6.362], [6.188, 8.374, 7.682], [5.011, 3.895, 5.844], [3.677, 1.637, 9.773], [1.073, 6.038, 13.34], [4.64, -0.278, 16.272], [9.232, 0.253, 5.893], [9.703, 5.514, 10.005], [7.213, 0.678, 14.919], [0.744, 7.982, 7.454], [3.233, 3.182, 7.663], [9.786, 8.64, 7.365], [1.229, 7.624, 9.027], [7.53, 5.58, 7.686], [8.826, 3.444, 6.472], [0.48, 1.343, 7.51], [0.002, 1.269, 5.951], [3.533, 9.895, 5.101], [0.584, 5.192, 9.129], [3.462, 3.5, 6.064], [7.404, 2.807, 6.0], [4.726, 8.61, 7.065], [8.807, 0.345, 8.512], [3.287, 2.171, 5.157], [4.267, 3.688, 14.415], [3.953, 1.818, 8.212], [2.773, 1.477, 12.073], [2.821, 0.724, 5.704], [4.098, 1.208, 16.598], [9.991, 2.781, 5.544], [7.803, 0.078, 13.529], [9.069, 2.975, 8.014], [5.432, 7.08, 13.028], [6.768, 6.92, 7.264], [9.789, 1.638, 8.571], [0.836, 6.633, 6.524], [1.467, 1.219, 13.116], [7.237, 9.408, 7.018], [4.227, 9.906, 10.936], [10.408, 1.936, 10.006], [2.268, 4.792, 16.202], [3.229, 7.18, 5.45], [1.272, 0.677, 5.19], [9.536, 4.201, 10.998], [6.77, 10.373, 11.103], [6.028, 8.661, 9.26], [9.449, 4.686, 19.997], [7.631, 4.568, 16.255], [2.09, -0.473, 17.984], [10.551, 4.679, 23.606], [2.494, 4.684, 23.645], [8.062, 2.936, 21.837], [0.581, -0.301, 19.557], [1.346, -0.571, 23.226], [1.604, 6.756, 14.766], [10.588, 2.928, 21.648], [2.495, 8.178, 23.645], [9.709, 9.448, 18.038], [5.295, 4.69, 23.587], [10.128, 8.11, 16.494], [3.926, 8.183, 22.11], [0.496, 2.834, 19.396], [3.002, 4.552, 18.076], [6.533, 8.102, 19.927], [5.297, 1.19, 23.588], [9.745, 3.502, 17.684], [10.588, 6.43, 21.649], [5.337, 6.435, 21.628], [1.679, 1.533, 14.678], [7.228, -0.257, 18.668], [9.179, 4.686, 22.133], [9.3, 6.432, 18.057], [9.178, 1.186, 22.132], [1.346, 6.431, 23.227], [8.064, 6.438, 21.837], [6.587, -0.562, 23.22], [5.296, 8.188, 23.584], [5.427, 6.405, 19.49], [1.347, 2.93, 23.227], [2.808, -0.57, 21.827], [5.336, 2.934, 21.632], [9.338, 8.024, 20.082], [5.35, 5.646, 15.671], [2.134, 2.736, 17.92], [6.588, 2.937, 23.22], [6.699, 7.225, 14.005], [4.144, 4.586, 19.929], [7.736, 4.688, 23.65], [4.089, 8.243, 19.95], [2.81, 2.934, 21.83], [10.551, 8.187, 23.604], [7.297, 6.612, 15.783], [4.725, 9.326, 17.66], [2.498, 1.18, 23.645], [9.443, 1.217, 19.941], [6.588, 6.438, 23.217], [1.43, 4.821, 19.318], [1.17, 7.478, 12.509], [8.146, 4.656, 18.385], [5.743, 3.594, 15.796], [10.424, 5.014, 13.673], [3.927, 1.183, 22.113], [7.738, 1.19, 23.655], [8.06, -0.56, 21.838], [5.553, 3.031, 19.5], [7.736, 8.189, 23.651], [3.926, 4.685, 22.112], [5.46, 9.856, 19.541], [2.807, 6.433, 21.825], [9.178, 8.189, 22.131], [1.45, 8.222, 19.817], [6.61, 2.16, 14.756], [6.67, 4.758, 19.792], [5.335, -0.564, 21.631], [10.556, 1.18, 23.601], [10.586, -0.573, 21.646], [10.722, 6.51, 19.537], [8.002, 8.249, 18.592], [1.142, 7.155, 17.544], [1.307, 10.084, 12.875], [2.144, 8.696, 14.183], [10.719, 1.206, 17.828], [4.842, 3.614, 17.632], [3.555, 5.523, 14.78], [9.884, 6.937, 10.751], [3.9, 6.437, 18.052], [1.729, 10.128, 10.281], [0.388, 8.711, 11.069], [1.568, 1.288, 20.084], [8.003, 8.351, 16.531], [7.262, 2.629, 18.427], [4.72, 1.204, 19.848], [3.79, 4.197, 11.784], [2.008, 1.122, 16.707], [9.349, 6.574, 15.434], [6.004, -0.312, 15.424], [10.445, 4.775, 15.861], [8.655, 1.122, 17.945], [0.314, 2.214, 12.528], [0.719, 9.29, 15.405], [2.805, 8.188, 18.306]]}, "run_times": ["melt and quench of 2 cells with the learned potential PET-MAD, 64 runs (167 atoms): 2,131 to 6,857 s each on 4 vCPUs (AMD EPYC, Intel Xeon).", "r²SCAN relaxation, 127 runs (167 atoms): 118 to 1,053 s each on 16 vCPUs (AMD EPYC, Intel Xeon).", "HSE06 single point, 4 runs (167 atoms): 379 to 1,100 s each on 16 vCPUs (AMD EPYC)."]}